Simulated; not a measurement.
{"step": "SiCl* → Cl* + Si*", "face": "NiSi(010)", "about": "Part of a network of reactions for the thermal atomic layer deposition of NiSi on itself. The slab was cut from the crystal at rev-vdW-DF2's lattice (a = 5.156, b = 3.364, c = 5.600 Å), and is 6.7 Å thick, with its lowest 40% of atoms held and Ni and Si outermost. In rev-vdW-DF2 its surface energy is 16% above that of the lowest face that was tried, (111), at chemical potentials midway between those of the film's equilibria with its two neighbouring solids. In rev-vdW-DF2's tests of this slab with Cl, CO and an adatom, a finer k-mesh than the energies' moved an energy of adsorption by up to 0.01 eV (0.9%), a wider cell (where the site was the same) by 0.05 eV (3.9%), and more held layers by 0.03 eV (2.3%), where the percentages are of those energies' mean size. Large adsorbates in the wide cell also shift the top atoms sideways, by up to 0.5 Å, which those tests don't cover. ", "method": "Plane-wave PAW DFT in our DFT code. rev-vdW-DF2 made the structures and vibrations, from starts that learned potentials proposed, and r²SCAN+rVV10, optB88-vdW and RPBE are single points on those structures. optB88-vdW is close kin to rev-vdW-DF2, so their agreement shows little, and RPBE has no dispersion, so it binds large fragments too weakly. A star marks what is adsorbed. Each fragment is alone in its cell on a clean face, where a film that grows is crowded and rough. Energies are electronic, with no zero-point energy unless they say so. The slab is Ni40Si40, with its lowest 32 atoms held, in a cell of 1.16 nm² by 22.5 Å, with a dipole correction. Its k-mesh is 2×2 shifted for structures and 3×3 shifted for energies, which are extrapolated from a Gaussian smearing of 0.2 eV. Each energy had a search for lower electronic states. rev-vdW-DF2's also tested for a magnet, and the other methods have spin only where it found one. Wavenumbers are with the slab held still, so by the reduced mass the stretch of a bond to one of its atoms is too low, by up to about half where that atom is much the lighter. Reactants and products are each at their lowest found, and apart, from runs that aren't among those timed here. Atoms count as bonded within 1.22 times the sum of their covalent radii plus 0.1 Å, and hollows of different stacking aren't told apart.", "search": "The learned potential PET-MAD began 18 scans and 40 guesses with the bonds half made, and refined the lowest, which it also tried at 24 other places. Another learned potential climbed from 32 copies of the lowest tops. DFT tried 4 of the lowest paths, and a lower one may exist. Moves between sites and conformers are taken to be faster than the step. One calculator jumped between all these structures, which is the likely cause of any warning on its trajectory's energy.", "known_errors": ["Against 15 barriers of small molecules on Ru, Rh, Ir and NiAl, derived from measurements (three are those of functionals that match molecular beams, one of them RPBE), the mean absolute error was 0.41 eV (46% of the mean size) in rev-vdW-DF2, 0.50 (55%) in r²SCAN+rVV10, 0.35 (39%) in optB88-vdW and 0.16 (18%) in RPBE. On average rev-vdW-DF2 put the 7 from the gas 0.56 eV (77%) too low, the 5 splittings on the surface 0.29 eV (31%) too low and the 3 recombinations 0.28 eV (22%) too high. In rev-vdW-DF2, 29 differences between them of over 0.2 eV (0.87 on average) were 58% off, and 86% had the right sign. So rev-vdW-DF2 missed our pass mark (0.2 eV and 25%, with differences under 50% off and 85% right in sign). RPBE met it. Trends between faces are barely tested. No measured case had a halogen, a precursor or a large ligand, or was on Mo or a silicide.", "A random 162 steps were searched again on PET-MAD alone, about three times as hard and from another seed. In rev-vdW-DF2 its top was over 0.1 eV lower (about 14% of a typical barrier) in 24, and that much higher in 11. Only 10 of the lower ones were converged saddles that lead to the products, and those were at most 0.5 eV lower.", "As a test of the program alone, VASP made r²SCAN+rVV10 single points on the same structures for 1099 steps of smaller fragments without spin. Its barriers differed from our DFT code's by a mean 0.004 eV (0.6% of their mean size), and by at most 0.03."], "outcome": "The top is a saddle that was converged on DFT's forces, with a negative curvature along its mode. DFT relaxations from its two sides gave the structures before and after it. Those could stop at 0.05 eV/Å, so either may be a shelf and no true minimum. The saddle's mode hardly changes the reacting Si–Cl distance, so it's mainly another motion, such as a turn, a slide or an approach to the slab.", "top_above_the_reactants_eV": {"rev-vdW-DF2": 0.48, "r²SCAN+rVV10": 0.54, "optB88-vdW": 0.48, "RPBE": 0.63, "range": "0.15 eV, 28% of their mean size (0.06 eV without RPBE)"}, "reaction_energy_eV": {"rev-vdW-DF2": 0.02, "r²SCAN+rVV10": -0.08, "optB88-vdW": 0.05, "RPBE": 0.17, "range": "0.25 eV, of values near zero (0.13 eV without RPBE)", "signs": "differ"}, "rates": {"about": "By transition-state theory, at kT/h over the highest in free energy of the top and the two sides, with no tunnelling, diffusion or count of equivalent paths. Where two fragments meet, a constant is per site, and is to be multiplied by both coverages. The adsorbate's atoms vibrate harmonically on a rigid slab, with imaginary modes and those under 50 cm⁻¹ raised to that, which understates the entropy of what is loosely bound.", "°C": [200, 300, 400], "forward": {"rev-vdW-DF2_zero_point_change_to_the_top_eV": -0.01, "rev-vdW-DF2_prefactor_over_the_top_at_300_°C_per_s": "2.1e+12", "log10_rate_constant_per_s": {"rev-vdW-DF2": [7.3, 8.2, 8.8], "r²SCAN+rVV10": [6.7, 7.7, 8.4], "optB88-vdW": [7.3, 8.2, 8.8], "RPBE": [5.7, 6.9, 7.7], "range": [1.6, 1.3, 1.1], "range_without_RPBE": [0.6, 0.5, 0.4]}}, "backward": {"rev-vdW-DF2_zero_point_change_to_the_top_eV": 0.0, "rev-vdW-DF2_prefactor_over_the_top_at_300_°C_per_s": "2.7e+12", "log10_rate_constant_per_s": {"rev-vdW-DF2": [7.5, 8.4, 9.0], "r²SCAN+rVV10": [5.8, 7.0, 7.8], "optB88-vdW": [7.9, 8.7, 9.3], "RPBE": [7.6, 8.5, 9.1], "range": [2.1, 1.7, 1.5], "range_without_RPBE": [2.1, 1.7, 1.5]}}}, "in_rev-vdW-DF2": {"apart": {"SiCl*": "Si to 2 Ni and 2 Si", "Cl*": "Cl to 1 Si", "Si*": "Si to 2 Ni and 3 Si"}, "along_the_path": {"before": {"eV_against_the_top_on_the_structures_mesh": -0.49, "parting_Si1–Cl2_Å": 2.08, "bonded": "Si to 2 Ni and 2 Si"}, "top": {"eV_against_the_top_on_the_structures_mesh": 0.0, "parting_Si1–Cl2_Å": 2.17, "bonded": "Si to 1 Ni and 2 Si"}, "after": {"eV_against_the_top_on_the_structures_mesh": -0.55, "parting_Si1–Cl2_Å": 3.53, "bonded": "Si to 2 Ni and 3 Si; Cl to 1 Si"}}, "at_the_top": {"bonds_to_the_slab_Å": {"Si1–Ni(s)": [2.25], "Si1–Si(s)": [2.33, 2.66]}, "own_bonds_Å": {"Si1–Cl2": 2.17}, "bader_charge_e": -0.01, "bader_charges_e": {"Si1": 0.69, "Cl2": -0.7}, "work_function_eV": {"clean": 5.01, "with_it": 5.11}, "d_band_centre_of_the_bonded_atoms_when_clean_eV": -1.77, "largest_move_of_a_slab_atom_Å": 0.18, "wavenumbers_cm-1": "52i 72 107 214 327 405", "structure_Å": "Si1 0.00 0.00 1.34; Cl2 0.69 -1.59 2.64; Si(s) 1.88 0.51 0.05; Si(s) -0.40 -2.22 -0.07; Ni(s) -1.77 -0.42 0.02"}}, "run_times": ["a search for a fragment's poses with the learned potential PET-MAD (82 atoms): 186 s on 16 vCPUs (AMD EPYC).", "a search for a step's saddles with the learned potential PET-MAD (82 atoms): 1,063 s on 16 vCPUs (AMD EPYC).", "rev-vdW-DF2 search for a saddle and its ends in our DFT code, with the learned potential PET-MAD choosing the steps, 2 runs (82 atoms): 566 to 1,938 s each on 16 vCPUs (Intel Xeon).", "rev-vdW-DF2 relaxation of a slab in our DFT code (80 atoms): 40 s on 16 vCPUs (Intel Xeon).", "rev-vdW-DF2 single point on a slab in our DFT code, with a search for lower electronic states, 3 runs (80 to 82 atoms): 25 to 288 s each on 16 vCPUs (AMD EPYC, Intel Xeon).", "r²SCAN+rVV10 single point on a slab in our DFT code, with a search for lower electronic states, 2 runs (80 to 82 atoms): 182 to 243 s each on 16 vCPUs (Intel Xeon).", "optB88-vdW single point on a slab in our DFT code, with a search for lower electronic states, 2 runs (80 to 82 atoms): 48 to 139 s each on 16 vCPUs (Intel Xeon).", "RPBE single point on a slab in our DFT code, with a search for lower electronic states, 2 runs (80 to 82 atoms): 28 to 64 s each on 16 vCPUs (AMD EPYC, Intel Xeon).", "searches for saddles and their ends with a learned potential, and not DFT (82 atoms): 17 s on one shared H100.", "rev-vdW-DF2 force constants of an adsorbate by finite differences in our DFT code (82 atoms): 205 s on 16 vCPUs (AMD EPYC)."]}